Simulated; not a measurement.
{"material": "amorphous Si₈₁La₁₉ oxide", "nominal_atomic_percent": {"La": 6.54, "O": 65.58, "Si": 27.88}, "how_its_cells_were_made": "The learned potential PET-MAD-S 1.6 cooled 6 melts of about 99 atoms (starting temperature 3800 to 4400 K) at 84 to 97 K/ps, with its pressure corrected to DFT's, to 45% of their starting temperature, and then to 300 K in a few ps. VASP, in r²SCAN+rVV10 without spin, then relaxed each glass's atoms and volume at 0 K. Springs kept the hot anions from pairing. So fast a quench leaves more disorder than a real glass has, and the composition may really crystallise or unmix.", "cell": "Number 4 of 6. One cell's values scatter about the glass's.", "atoms_in_the_cell": {"La": 6, "O": 65, "Si": 28}, "structure": {"method": "A learned potential's quench, last relaxed in r²SCAN+rVV10 by our DFT code.", "cubic_cell_side_angstrom": 11.21, "positions_angstrom": {"La": [[4.42, 3.93, 0.27], [5.82, 7.13, 1.99], [1.7, 9.77, 5.77], [4.78, 10.83, 2.14], [5.13, 6.86, 5.84], [9.76, 8.34, 5.1]], "O": [[4.19, 10.8, 6.04], [1.64, 0.95, 9.61], [6.04, 3.48, 8.45], [6.69, 4.81, 6.32], [4.01, 1.97, 1.98], [6.42, 3.2, 0.78], [1.6, 4.98, 6.22], [10.83, 4.49, 3.34], [8.95, 6.82, 6.64], [10.83, 10.81, 4.94], [4.15, 2.25, 6.99], [0.74, 7.41, 5.18], [10.63, 0.5, 8.28], [6.67, 0.84, 6.78], [0.3, 3.64, 0.92], [6.84, 9.56, 2.02], [6.15, 5.5, 4.06], [4.24, 8.73, 0.89], [9.43, 7.72, 3.0], [7.3, 1.19, 10.5], [4.96, 1.27, 9.24], [5.52, 6.11, 10.9], [8.77, 10.29, 7.01], [0.92, 2.8, 7.75], [6.38, 2.74, 4.78], [4.9, 8.27, 9.48], [8.53, 1.18, 5.22], [9.41, 8.11, 0.32], [3.01, 7.34, 6.5], [5.05, 8.82, 4.35], [0.38, 10.12, 10.77], [8.99, 2.71, 0.68], [5.29, 10.6, 10.88], [2.58, 3.74, 3.42], [6.16, 0.08, 4.4], [5.93, 6.19, 8.25], [11.04, 1.1, 0.72], [3.0, 6.14, 4.35], [0.23, 10.31, 2.17], [8.27, 4.94, 8.45], [10.31, 5.91, 1.18], [8.86, 10.68, 3.39], [6.77, 10.5, 8.82], [6.43, 9.45, 6.39], [2.4, 11.13, 0.88], [1.59, 1.37, 2.93], [7.27, 0.92, 1.84], [9.41, 9.52, 9.33], [3.66, 1.64, 4.55], [7.75, 6.39, 1.45], [8.52, 4.09, 4.39], [1.98, 0.68, 6.46], [2.67, 10.25, 3.36], [10.12, 1.96, 3.55], [11.15, 9.28, 7.24], [10.74, 5.07, 7.72], [10.7, 3.39, 5.69], [7.41, 7.77, 9.82], [3.61, 3.53, 9.37], [9.1, 10.58, 0.8], [4.09, 5.47, 2.05], [9.81, 6.93, 9.19], [2.92, 9.85, 9.92], [10.72, 2.58, 9.85], [1.52, 5.71, 2.1]], "Si": [[6.78, 4.79, 7.93], [0.4, 1.69, 8.81], [9.44, 5.99, 7.93], [3.44, 1.13, 6.06], [1.95, 6.46, 5.63], [0.11, 4.94, 1.88], [5.42, 10.08, 5.26], [4.6, 2.67, 8.48], [8.01, 10.65, 2.01], [6.11, 0.35, 9.84], [2.81, 5.28, 2.97], [6.95, 1.31, 5.24], [9.2, 7.04, 1.56], [0.4, 4.05, 6.85], [1.66, 11.04, 2.39], [1.83, 10.85, 10.56], [10.54, 2.55, 0.24], [9.73, 0.54, 4.28], [4.29, 9.27, 10.6], [7.51, 2.08, 0.66], [10.69, 10.73, 0.78], [2.97, 2.2, 3.19], [10.1, 10.19, 8.02], [7.22, 10.6, 7.3], [9.01, 8.08, 9.98], [10.01, 3.45, 4.24], [6.96, 4.29, 4.77], [5.97, 7.05, 9.7]]}}, "density": {"method": "The volume that VASP's r²SCAN+rVV10 gave after the learned potential's quench.", "known_error": "It was 4% from the measured density (root mean square) in 45 oxide glasses and dense films.", "g_per_cm3": 3.14}, "thermal_conductivity": {"method": "Calculated by the harmonic theory of Allen and Feldman, in r²SCAN+rVV10 without spin, by our plane-wave PAW DFT code. That relaxed the cell's atoms again at its volume, to 0.003 eV/Å, and found its force constants by perturbation theory, at 500 eV and Γ. They were interpolated to 4×4×4 wavevectors, with the long-ranged forces of the Born charges. A mode's diffusivity sums its couplings to the others by the heat flux, and we gave that sum's delta function a Gaussian's standard deviation of 1.4 meV, which is four spacings of the lower half of the modes. The modes have Bose–Einstein statistics, and the structure is frozen at every temperature. Anharmonicity, the long free paths of sound waves, any electrons' heat and a film's interfaces are left out.", "known_error": "It usually reads low, and it failed its check on films. For about 55 bulk oxide glasses at room temperature, it gave a median 0.8 of the measured value, and 0.65 to 1.1 for eight in ten. About a quarter of those were measured as diffusivities, which we multiplied by our own heat capacities. For 19 oxide and nitride films the median was 0.8 too, but that range was 0.5 to 1.6, and it predicted the changes between one laboratory's films no better than assuming none. In–Zn and In–Ga–Zn oxides read 0.45 to 0.75, and no oxide of Hf or Zr could be checked. Other temperatures are nearly unchecked, and the cold values can be much lower still, as Si₃N₄'s was at 100 K.", "at_300_k_w_per_m_k": 0.682, "along_x_y_and_z_at_300_k_w_per_m_k": [0.685, 0.658, 0.701], "by_temperature_w_per_m_k": {"100 K": 0.349, "150 K": 0.475, "200 K": 0.565, "250 K": 0.631, "300 K": 0.682, "400 K": 0.753, "500 K": 0.798, "600 K": 0.829}}, "dielectric_response": {"method": "Perturbation theory in r²SCAN+rVV10 by our DFT code, on a shifted 2×2×2 mesh, with the ions' part from the harmonic modes at Γ. One soft mode can dominate that part in a cell.", "known_error": "These weren't themselves checked against measurements. In 356 oxide cells both constants were a median 2% above those of a method in VASP, whose static constant erred by about 25% against measured oxides. That one was 1.6 to 1.8 times too high for five of nine films with much La or Zr, and only 0.4 to 0.6 of the four highest measured constants, those of Nb₂O₅, SrTa₂O₆, LaLuO₃ and a bismuth borate.", "electronic_dielectric_constant": 2.56, "static_dielectric_constant": 6.67, "mean_born_charges_e": {"La": 3.8, "O": -1.76, "Si": 3.27}}, "run_times": ["r²SCAN+rVV10 relaxation, perturbation theory with a field and Allen–Feldman sums in our DFT code (99 atoms): 416 s on 16 vCPUs (AMD EPYC)."]}